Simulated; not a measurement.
{"formula": "Rb3NaFe2Cl8", "space_group": "C2/m", "property": "band gap", "method": {"name": "HSE06, without phonons or spin–orbit coupling", "program": "dft", "known_error": "In our tests on 44 magnetic insulators of 3d metals, HSE06 missed the measured gap, mostly an edge of absorption, by 0.7 eV on average, and was usually too wide."}, "notes": ["Whether the gap is direct is judged in the zone of the magnetic cell, which is twice as large as the crystal's primitive cell and folds its bands.", "Excitations within a partly filled d shell can absorb light far below this gap.", "The remaining notes are on the crystal's structure and ground state.", "r²SCAN+U+rVV10 can choose the wrong magnetic order, or give one to a crystal that really has none.", "With a U, an order of the d orbitals can distort a crystal far more than it really does."], "structure": {"cell": {"a": 12.476, "b": 7.174, "c": 9.085, "beta": 91.18}, "sites": [["Rb", "2a", 0, 0, 0], ["Rb", "4i", 0.3402, 0, 0.6175], ["Na", "2c", 0, 0, 0.5], ["Fe", "4i", 0.3303, 0, 0.1954], ["Cl", "4i", 0.1714, 0, 0.3282], ["Cl", "4i", 0.2907, 0, 0.9528], ["Cl", "8j", 0.0748, 0.2542, 0.698]], "relaxed_in": "r²SCAN+U+rVV10 (U = 2.5 eV on Fe)", "starting_structure": "a calculated one from the Alexandria database"}, "values": {"band_gap_eV": 3.7, "gap_type": "direct", "least_direct_gap_eV": 3.7, "sizes_of_the_largest_moments_within_atomic_spheres_μB": {"Fe": 3.46}}, "ground_state": {"method": "r²SCAN+U+rVV10", "program": "dft", "energy_above_hull_meV_per_atom": 54, "band_gap_eV": 2.98, "magnetic_order": "antiferromagnetic"}, "notes_on_the_results": {"notes": ["The remaining notes are on the crystal's structure and ground state.", "The crystal's relaxation began in space group P-3m1 with 14 atoms in the primitive cell, and didn't keep that symmetry."]}, "run_times": {"this_property": ["HSE06 single point with band energies (28 atoms, 12 k-points, bands at 4 k-points, spin-polarised): 1.9 min on 32 vCPUs (Intel Xeon)."]}}